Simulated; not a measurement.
{"series": "Core levels after adsorption of SiMe3(NMe2) on amorphous HfO₂", "what_changes": "how the surface is ended", "about": "These values are gathered from the members' own records, and the series may have further members that aren't given here. A pair of members is compared in the methods that have both. The methods disagree on it if two put it in opposite orders, each by more than any stated margin, and it's otherwise too close to tell if one is within that margin. Signs are counted likewise. A percentage is null where the mean size is within the margin. Agreement between methods doesn't show that they're right.", "quantities": [{"quantity": "Si 2p3/2 binding energy from the clean face's vacuum level, in eV", "methods_and_checks": ["Plane-wave PAW DFT in VASP 6.6.1, as the difference of total energies with and without a core hole, corrected on a surface for the hole's periodic images. Each functional takes the same structure, which r²SCAN+rVV10 in our DFT code relaxed, mostly from a learned potential's proposal. Each element's binding energies are tied to one measured line, so the functionals' agreement on their size shows little, and it's their changes between members that test them. The runs have a frozen core, and on our test molecules r²SCAN's 2p shifts of Al, Si, P and S were on average 6 to 7% larger than all-electron PySCF's, by up to 0.6 eV, and some metals' were off by as large a share or more. A small shift whose initial- and final-state parts nearly cancel can be off by a larger one. A member with unlike atoms of an element gives the sort that its note names. Unless the quantity names an element, that atom can be of another element from one member to the next, as the one that binds comes first. Outside metals each face has its own zero, its vacuum level, so a change of binding energy between faces includes that of their potentials, and spectra wouldn't show it as it stands. Members can differ in their site and coverage, and their own records have the known errors."], "members": [{"member": "amorphous HfO₂ with 6.7 F per nm²", "note": "2p3/2 of Si in SiMe3(NMe2), bonded to N and 3 C; its sort is unchecked against measurements", "r²SCAN": 106.57, "HSE06": 106.62, "PBEsol": 106.49}, {"member": "amorphous HfO₂ with 6.7 OH per nm²", "note": "2p3/2 of Si in SiMe3(NMe2), bonded to N and 3 C; its sort is unchecked against measurements", "r²SCAN": 105.38, "HSE06": 105.42, "PBEsol": 105.31}], "agreement": {"margin": 0.1, "all methods": {"on_each_member's_sign": {"agree": 2, "disagree": 0}, "on_each_pair's_order": {"agree": 1, "disagree": 0}}, "HSE06 against r²SCAN": {"on_each_member's_sign": {"agree": 2, "disagree": 0}, "on_each_pair's_order": {"agree": 1, "disagree": 0}, "mean_difference": 0.045, "mean_absolute_difference_as_percent_of_the_mean_size": 0.0, "mean_absolute_difference_in_changes_between_members_as_percent_of_their_mean_size": 0.8}, "PBEsol against r²SCAN": {"on_each_member's_sign": {"agree": 2, "disagree": 0}, "on_each_pair's_order": {"agree": 1, "disagree": 0}, "mean_difference": -0.075, "mean_absolute_difference_as_percent_of_the_mean_size": 0.1, "mean_absolute_difference_in_changes_between_members_as_percent_of_their_mean_size": 0.8}}}, {"quantity": "shift from free SiMe3(NMe2)'s Si bonded to N and 3 C, in eV", "methods_and_checks": ["Plane-wave PAW DFT in VASP 6.6.1, as the difference of total energies with and without a core hole, corrected on a surface for the hole's periodic images. Each functional takes the same structure, which r²SCAN+rVV10 in our DFT code relaxed, mostly from a learned potential's proposal. Each element's binding energies are tied to one measured line, so the functionals' agreement on their size shows little, and it's their changes between members that test them. The runs have a frozen core, and on our test molecules r²SCAN's 2p shifts of Al, Si, P and S were on average 6 to 7% larger than all-electron PySCF's, by up to 0.6 eV, and some metals' were off by as large a share or more. A small shift whose initial- and final-state parts nearly cancel can be off by a larger one. A member with unlike atoms of an element gives the sort that its note names. Unless the quantity names an element, that atom can be of another element from one member to the next, as the one that binds comes first. Outside metals each face has its own zero, its vacuum level, so a change of binding energy between faces includes that of their potentials, and spectra wouldn't show it as it stands. Members can differ in their site and coverage, and their own records have the known errors."], "members": [{"member": "amorphous HfO₂ with 6.7 F per nm²", "note": "2p3/2 of Si in SiMe3(NMe2), bonded to N and 3 C; counted from free SiMe3(NMe2)'s Si bonded to N and 3 C; its sort is unchecked against measurements", "r²SCAN": 0.71, "HSE06": 0.74, "PBEsol": 0.64}, {"member": "amorphous HfO₂ with 6.7 OH per nm²", "note": "2p3/2 of Si in SiMe3(NMe2), bonded to N and 3 C; counted from free SiMe3(NMe2)'s Si bonded to N and 3 C; its sort is unchecked against measurements", "r²SCAN": -0.47, "HSE06": -0.46, "PBEsol": -0.55}], "agreement": {"margin": 0.1, "all methods": {"on_each_member's_sign": {"agree": 2, "disagree": 0}, "on_each_pair's_order": {"agree": 1, "disagree": 0}}, "HSE06 against r²SCAN": {"on_each_member's_sign": {"agree": 2, "disagree": 0}, "on_each_pair's_order": {"agree": 1, "disagree": 0}, "mean_difference": 0.02, "mean_absolute_difference_as_percent_of_the_mean_size": 3.4, "mean_absolute_difference_in_changes_between_members_as_percent_of_their_mean_size": 1.7}, "PBEsol against r²SCAN": {"on_each_member's_sign": {"agree": 2, "disagree": 0}, "on_each_pair's_order": {"agree": 1, "disagree": 0}, "mean_difference": -0.075, "mean_absolute_difference_as_percent_of_the_mean_size": 12.7, "mean_absolute_difference_in_changes_between_members_as_percent_of_their_mean_size": 0.8}}}, {"quantity": "N 1s binding energy from the clean face's vacuum level, in eV", "methods_and_checks": ["Plane-wave PAW DFT in VASP 6.6.1, as the difference of total energies with and without a core hole, corrected on a surface for the hole's periodic images. Each functional takes the same structure, which r²SCAN+rVV10 in our DFT code relaxed, mostly from a learned potential's proposal. Each element's binding energies are tied to one measured line, so the functionals' agreement on their size shows little, and it's their changes between members that test them. The runs have a frozen core, and on our test molecules r²SCAN's 2p shifts of Al, Si, P and S were on average 6 to 7% larger than all-electron PySCF's, by up to 0.6 eV, and some metals' were off by as large a share or more. A small shift whose initial- and final-state parts nearly cancel can be off by a larger one. A member with unlike atoms of an element gives the sort that its note names. Unless the quantity names an element, that atom can be of another element from one member to the next, as the one that binds comes first. Outside metals each face has its own zero, its vacuum level, so a change of binding energy between faces includes that of their potentials, and spectra wouldn't show it as it stands. Members can differ in their site and coverage, and their own records have the known errors."], "members": [{"member": "amorphous HfO₂ with 6.7 F per nm²", "note": "1s of N in SiMe3(NMe2), bonded to 2 C and Si, and to Hf of the surface; its sort is unchecked against measurements", "r²SCAN": 404.86, "HSE06": 404.96, "PBEsol": 404.92}, {"member": "amorphous HfO₂ with 6.7 OH per nm²", "note": "1s of N in SiMe3(NMe2), bonded to 2 C and Si, and to Hf of the surface; its sort is unchecked against measurements", "r²SCAN": 403.47, "HSE06": 403.53, "PBEsol": 403.54}], "agreement": {"margin": 0.1, "all methods": {"on_each_member's_sign": {"agree": 2, "disagree": 0}, "on_each_pair's_order": {"agree": 1, "disagree": 0}}, "HSE06 against r²SCAN": {"on_each_member's_sign": {"agree": 2, "disagree": 0}, "on_each_pair's_order": {"agree": 1, "disagree": 0}, "mean_difference": 0.08, "mean_absolute_difference_as_percent_of_the_mean_size": 0.0, "mean_absolute_difference_in_changes_between_members_as_percent_of_their_mean_size": 2.9}, "PBEsol against r²SCAN": {"on_each_member's_sign": {"agree": 2, "disagree": 0}, "on_each_pair's_order": {"agree": 1, "disagree": 0}, "mean_difference": 0.065, "mean_absolute_difference_as_percent_of_the_mean_size": 0.0, "mean_absolute_difference_in_changes_between_members_as_percent_of_their_mean_size": 0.7}}}, {"quantity": "shift from free SiMe3(NMe2)'s N bonded to 2 C and Si, in eV", "methods_and_checks": ["Plane-wave PAW DFT in VASP 6.6.1, as the difference of total energies with and without a core hole, corrected on a surface for the hole's periodic images. Each functional takes the same structure, which r²SCAN+rVV10 in our DFT code relaxed, mostly from a learned potential's proposal. Each element's binding energies are tied to one measured line, so the functionals' agreement on their size shows little, and it's their changes between members that test them. The runs have a frozen core, and on our test molecules r²SCAN's 2p shifts of Al, Si, P and S were on average 6 to 7% larger than all-electron PySCF's, by up to 0.6 eV, and some metals' were off by as large a share or more. A small shift whose initial- and final-state parts nearly cancel can be off by a larger one. A member with unlike atoms of an element gives the sort that its note names. Unless the quantity names an element, that atom can be of another element from one member to the next, as the one that binds comes first. Outside metals each face has its own zero, its vacuum level, so a change of binding energy between faces includes that of their potentials, and spectra wouldn't show it as it stands. Members can differ in their site and coverage, and their own records have the known errors."], "members": [{"member": "amorphous HfO₂ with 6.7 F per nm²", "note": "1s of N in SiMe3(NMe2), bonded to 2 C and Si, and to Hf of the surface; counted from free SiMe3(NMe2)'s N bonded to 2 C and Si; its sort is unchecked against measurements", "r²SCAN": 1.12, "HSE06": 1.2, "PBEsol": 1.04}, {"member": "amorphous HfO₂ with 6.7 OH per nm²", "note": "1s of N in SiMe3(NMe2), bonded to 2 C and Si, and to Hf of the surface; counted from free SiMe3(NMe2)'s N bonded to 2 C and Si; its sort is unchecked against measurements", "r²SCAN": -0.27, "HSE06": -0.23, "PBEsol": -0.35}], "agreement": {"margin": 0.1, "all methods": {"on_each_member's_sign": {"agree": 2, "disagree": 0}, "on_each_pair's_order": {"agree": 1, "disagree": 0}}, "HSE06 against r²SCAN": {"on_each_member's_sign": {"agree": 2, "disagree": 0}, "on_each_pair's_order": {"agree": 1, "disagree": 0}, "mean_difference": 0.06, "mean_absolute_difference_as_percent_of_the_mean_size": 8.6, "mean_absolute_difference_in_changes_between_members_as_percent_of_their_mean_size": 2.9}, "PBEsol against r²SCAN": {"on_each_member's_sign": {"agree": 2, "disagree": 0}, "on_each_pair's_order": {"agree": 1, "disagree": 0}, "mean_difference": -0.08, "mean_absolute_difference_as_percent_of_the_mean_size": 11.5, "mean_absolute_difference_in_changes_between_members_as_percent_of_their_mean_size": 0.0}}}, {"quantity": "C 1s binding energy from the clean face's vacuum level, in eV", "methods_and_checks": ["Plane-wave PAW DFT in VASP 6.6.1, as the difference of total energies with and without a core hole, corrected on a surface for the hole's periodic images. Each functional takes the same structure, which r²SCAN+rVV10 in our DFT code relaxed, mostly from a learned potential's proposal. Each element's binding energies are tied to one measured line, so the functionals' agreement on their size shows little, and it's their changes between members that test them. The runs have a frozen core, and on our test molecules r²SCAN's 2p shifts of Al, Si, P and S were on average 6 to 7% larger than all-electron PySCF's, by up to 0.6 eV, and some metals' were off by as large a share or more. A small shift whose initial- and final-state parts nearly cancel can be off by a larger one. A member with unlike atoms of an element gives the sort that its note names. Unless the quantity names an element, that atom can be of another element from one member to the next, as the one that binds comes first. Outside metals each face has its own zero, its vacuum level, so a change of binding energy between faces includes that of their potentials, and spectra wouldn't show it as it stands. Members can differ in their site and coverage, and their own records have the known errors."], "members": [{"member": "amorphous HfO₂ with 6.7 F per nm²", "note": "1s of C in SiMe3(NMe2), bonded to 3 H and N; its sort is unchecked against measurements", "r²SCAN": 291.39, "HSE06": 291.44, "PBEsol": 291.3}, {"member": "amorphous HfO₂ with 6.7 OH per nm²", "note": "1s of C in SiMe3(NMe2), bonded to 3 H and N; its sort is unchecked against measurements", "r²SCAN": 290.06, "HSE06": 290.1, "PBEsol": 289.96}], "agreement": {"margin": 0.1, "all methods": {"on_each_member's_sign": {"agree": 2, "disagree": 0}, "on_each_pair's_order": {"agree": 1, "disagree": 0}}, "HSE06 against r²SCAN": {"on_each_member's_sign": {"agree": 2, "disagree": 0}, "on_each_pair's_order": {"agree": 1, "disagree": 0}, "mean_difference": 0.045, "mean_absolute_difference_as_percent_of_the_mean_size": 0.0, "mean_absolute_difference_in_changes_between_members_as_percent_of_their_mean_size": 0.8}, "PBEsol against r²SCAN": {"on_each_member's_sign": {"agree": 2, "disagree": 0}, "on_each_pair's_order": {"agree": 1, "disagree": 0}, "mean_difference": -0.095, "mean_absolute_difference_as_percent_of_the_mean_size": 0.0, "mean_absolute_difference_in_changes_between_members_as_percent_of_their_mean_size": 0.8}}}, {"quantity": "shift from free SiMe3(NMe2)'s C bonded to 3 H and N, in eV", "methods_and_checks": ["Plane-wave PAW DFT in VASP 6.6.1, as the difference of total energies with and without a core hole, corrected on a surface for the hole's periodic images. Each functional takes the same structure, which r²SCAN+rVV10 in our DFT code relaxed, mostly from a learned potential's proposal. Each element's binding energies are tied to one measured line, so the functionals' agreement on their size shows little, and it's their changes between members that test them. The runs have a frozen core, and on our test molecules r²SCAN's 2p shifts of Al, Si, P and S were on average 6 to 7% larger than all-electron PySCF's, by up to 0.6 eV, and some metals' were off by as large a share or more. A small shift whose initial- and final-state parts nearly cancel can be off by a larger one. A member with unlike atoms of an element gives the sort that its note names. Unless the quantity names an element, that atom can be of another element from one member to the next, as the one that binds comes first. Outside metals each face has its own zero, its vacuum level, so a change of binding energy between faces includes that of their potentials, and spectra wouldn't show it as it stands. Members can differ in their site and coverage, and their own records have the known errors."], "members": [{"member": "amorphous HfO₂ with 6.7 F per nm²", "note": "1s of C in SiMe3(NMe2), bonded to 3 H and N; counted from free SiMe3(NMe2)'s C bonded to 3 H and N; its sort is unchecked against measurements", "r²SCAN": 0.23, "HSE06": 0.27, "PBEsol": 0.15}, {"member": "amorphous HfO₂ with 6.7 OH per nm²", "note": "1s of C in SiMe3(NMe2), bonded to 3 H and N; counted from free SiMe3(NMe2)'s C bonded to 3 H and N; its sort is unchecked against measurements", "r²SCAN": -1.1, "HSE06": -1.07, "PBEsol": -1.19}], "agreement": {"margin": 0.1, "all methods": {"on_each_member's_sign": {"agree": 2, "disagree": 0}, "on_each_pair's_order": {"agree": 1, "disagree": 0}}, "HSE06 against r²SCAN": {"on_each_member's_sign": {"agree": 2, "disagree": 0}, "on_each_pair's_order": {"agree": 1, "disagree": 0}, "mean_difference": 0.035, "mean_absolute_difference_as_percent_of_the_mean_size": 5.3, "mean_absolute_difference_in_changes_between_members_as_percent_of_their_mean_size": 0.8}, "PBEsol against r²SCAN": {"on_each_member's_sign": {"agree": 2, "disagree": 0}, "on_each_pair's_order": {"agree": 1, "disagree": 0}, "mean_difference": -0.085, "mean_absolute_difference_as_percent_of_the_mean_size": 12.8, "mean_absolute_difference_in_changes_between_members_as_percent_of_their_mean_size": 0.8}}}, {"quantity": "shift from free SiMe3(NMe2)'s C bonded to 3 H and Si, in eV", "methods_and_checks": ["Plane-wave PAW DFT in VASP 6.6.1, as the difference of total energies with and without a core hole, corrected on a surface for the hole's periodic images. Each functional takes the same structure, which r²SCAN+rVV10 in our DFT code relaxed, mostly from a learned potential's proposal. Each element's binding energies are tied to one measured line, so the functionals' agreement on their size shows little, and it's their changes between members that test them. The runs have a frozen core, and on our test molecules r²SCAN's 2p shifts of Al, Si, P and S were on average 6 to 7% larger than all-electron PySCF's, by up to 0.6 eV, and some metals' were off by as large a share or more. A small shift whose initial- and final-state parts nearly cancel can be off by a larger one. A member with unlike atoms of an element gives the sort that its note names. Unless the quantity names an element, that atom can be of another element from one member to the next, as the one that binds comes first. Outside metals each face has its own zero, its vacuum level, so a change of binding energy between faces includes that of their potentials, and spectra wouldn't show it as it stands. Members can differ in their site and coverage, and their own records have the known errors."], "members": [{"member": "amorphous HfO₂ with 6.7 F per nm²", "note": "1s of C in SiMe3(NMe2), bonded to 3 H and Si; counted from free SiMe3(NMe2)'s C bonded to 3 H and Si; its sort is unchecked against measurements", "r²SCAN": 0.58, "HSE06": 0.6, "PBEsol": 0.5}, {"member": "amorphous HfO₂ with 6.7 OH per nm²", "note": "1s of C in SiMe3(NMe2), bonded to 3 H and Si; counted from free SiMe3(NMe2)'s C bonded to 3 H and Si; its sort is unchecked against measurements", "r²SCAN": -0.61, "HSE06": -0.59, "PBEsol": -0.69}], "agreement": {"margin": 0.1, "all methods": {"on_each_member's_sign": {"agree": 2, "disagree": 0}, "on_each_pair's_order": {"agree": 1, "disagree": 0}}, "HSE06 against r²SCAN": {"on_each_member's_sign": {"agree": 2, "disagree": 0}, "on_each_pair's_order": {"agree": 1, "disagree": 0}, "mean_difference": 0.02, "mean_absolute_difference_as_percent_of_the_mean_size": 3.4, "mean_absolute_difference_in_changes_between_members_as_percent_of_their_mean_size": 0.0}, "PBEsol against r²SCAN": {"on_each_member's_sign": {"agree": 2, "disagree": 0}, "on_each_pair's_order": {"agree": 1, "disagree": 0}, "mean_difference": -0.08, "mean_absolute_difference_as_percent_of_the_mean_size": 13.4, "mean_absolute_difference_in_changes_between_members_as_percent_of_their_mean_size": 0.0}}}, {"quantity": "shift from the substrate's own line, of a surface atom that the species has changed, in eV", "methods_and_checks": ["Plane-wave PAW DFT in VASP 6.6.1, as the difference of total energies with and without a core hole, corrected on a surface for the hole's periodic images. Each functional takes the same structure, which r²SCAN+rVV10 in our DFT code relaxed, mostly from a learned potential's proposal. Each element's binding energies are tied to one measured line, so the functionals' agreement on their size shows little, and it's their changes between members that test them. The runs have a frozen core, and on our test molecules r²SCAN's 2p shifts of Al, Si, P and S were on average 6 to 7% larger than all-electron PySCF's, by up to 0.6 eV, and some metals' were off by as large a share or more. A small shift whose initial- and final-state parts nearly cancel can be off by a larger one. A member with unlike atoms of an element gives the sort that its note names. Unless the quantity names an element, that atom can be of another element from one member to the next, as the one that binds comes first. Outside metals each face has its own zero, its vacuum level, so a change of binding energy between faces includes that of their potentials, and spectra wouldn't show it as it stands. Members can differ in their site and coverage, and their own records have the known errors."], "members": [{"member": "amorphous HfO₂ with 6.7 F per nm²", "note": "4f7/2 of surface Hf bonded to 5 O and F, and to N of the species; its sort is unchecked against measurements", "r²SCAN": 0.65, "HSE06": 0.67, "PBEsol": 0.59}, {"member": "amorphous HfO₂ with 6.7 OH per nm²", "note": "4f7/2 of surface Hf bonded to 6 O, and to N of the species; its sort is unchecked against measurements", "r²SCAN": 0.28, "HSE06": 0.3, "PBEsol": 0.24}], "agreement": {"margin": 0.1, "all methods": {"on_each_member's_sign": {"agree": 2, "disagree": 0}, "on_each_pair's_order": {"agree": 1, "disagree": 0}}, "HSE06 against r²SCAN": {"on_each_member's_sign": {"agree": 2, "disagree": 0}, "on_each_pair's_order": {"agree": 1, "disagree": 0}, "mean_difference": 0.02, "mean_absolute_difference_as_percent_of_the_mean_size": 4.3, "mean_absolute_difference_in_changes_between_members_as_percent_of_their_mean_size": 0.0}, "PBEsol against r²SCAN": {"on_each_member's_sign": {"agree": 2, "disagree": 0}, "on_each_pair's_order": {"agree": 1, "disagree": 0}, "mean_difference": -0.05, "mean_absolute_difference_as_percent_of_the_mean_size": 10.8, "mean_absolute_difference_in_changes_between_members_as_percent_of_their_mean_size": 5.4}}}]}